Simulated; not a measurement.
{"formula": "BaAg2S2", "space_group": "I4/mmm", "property": "lattice thermal conductivity", "of": {"temperature_K": 600}, "method": {"name": "the phonons' Boltzmann equation with three-phonon, four-phonon and isotope scattering, and wave-like tunnelling between branches, on forces from r²SCAN", "program": "The DFT code, phono3py 4.13 and FourPhonon 1.3, with our own scripts for the force constants", "known_error": "In our tests near 300 K, some in PBEsol, crystals that were too anharmonic for this method or had imaginary modes came out at 0.3 to 4 times the measured value."}, "notes": ["The crystal is taken as perfectly ordered, and any mixing of its elements on one kind of site, as in a solid solution, would usually lower the conductivity, and greatly if their masses differ widely.", "Wavevectors q are in the reciprocal axes of the conventional cell.", "The remaining notes are on the crystal's structure and ground state.", "r²SCAN puts Cu's and Ag's filled d levels too high, so such a compound's gap is typically 0.6 to 1.1 eV too narrow, and can close."], "caution": "Some of these results are doubtful; see the notes after them.", "values": {"conductivity_W_per_m_K": null}, "structure": {"cell": {"a": 4.075, "c": 13.706}, "sites": [["Ag", "4d", 0, 0.5, 0.25], ["Ba", "2a", 0, 0, 0], ["S", "4e", 0, 0, 0.3774]], "relaxed_in": "r²SCAN", "starting_structure": "a calculated one from the Open Quantum Materials Database"}, "ground_state": {"method": "r²SCAN", "program": "dft", "energy_above_hull_meV_per_atom": 44, "magnetic_order": "none"}, "notes_on_the_results": {"notes": ["The conductivity isn't settled, since in displacements as large as thermal motion's at 600 K the cubic forces are 38.7% of the harmonic ones, and we trust force constants of the lattice at rest only up to 30%. The fitted force constants give no imaginary phonon.", "Its phonons' widths are on average 60.2% of their frequencies, counting none as over 100%, where we trust this perturbation theory only up to 8%. Without four-phonon scattering, whose calculated rates are unsure once they are so high, the mean width would be 35.0%. The solution itself came to 0.35 W/(m K), as a mean over directions. That and the figures below may be far off, and count as no values. In our tests, crystals that were too anharmonic mostly came out at 0.4 to 0.9 times their measured conductivities, but CuI at 4 times. The force constants were fitted to the forces in 102 randomly displaced supercells, with Born charges found by perturbation theory with r²SCAN.", "By direction, the solution came to 0.40 W/(m K) in the plane of a and b, and 0.25 along c.", "The heat capacity is 1.80 MJ/(m³ K). In displacements as large as classical thermal motion's, the cubic forces are 39% of the harmonic ones. The strongest bonds set that figure, which says little of a loosely held atom. Over all the modes, most of which carry little heat, the phonons' widths are on average 60.2% of their frequencies, and would be 35.0% without four-phonon scattering. Four-phonon collisions make 40% of the scattering of those that carry the heat.", "Half of the heat is carried by phonons below 62 cm⁻¹, and nine tenths below 149, in a spectrum that reaches 266. Half is carried by free paths of over 0.39 nm, in modes that hold 7.8% of the heat capacity. Half is carried by phonons that are faster than 1.7 km/s, and half by those that live longer than 0.25 ps. These medians follow whichever modes still carry the heat, so more scattering can raise them.", "By frequency, in steps of 20 cm⁻¹ from zero, the shares of the heat are 17, 17, 14, 20, 13, 4, 3, 4 and 3%, with 5% above 180. By branch, counted from the lowest at each wavevector, the first 6 carry 17, 15, 12, 5, 8 and 14%, and the other 9 together 30%.", "These are the 8 modes with the largest shares of the heat on this mesh of 2,890 wavevectors, each with its number of equivalent wavevectors, its frequency, speed and lifetime, and their joint share: branch 3 at q = (1/17, 0, 0), ×4, 20 cm⁻¹, 3.9 km/s, 4.8 ps, 4.2%; branch 1 at q = (1/17, 0, 0), ×4, 8 cm⁻¹, 1.6 km/s, 14 ps, 2.1%; branch 2 at q = (1/17, 0, 1/5), ×8, 15 cm⁻¹, 2.0 km/s, 5.0 ps, 2.0%; branch 3 at q = (1/17, 1/17, 0), ×4, 26 cm⁻¹, 3.8 km/s, 2.3 ps, 1.7%; branch 3 at q = (1/17, 1/17, 1/5), ×8, 30 cm⁻¹, 3.4 km/s, 1.3 ps, 1.4%; branch 1 at q = (1/17, 0, 1/5), ×8, 12 cm⁻¹, 1.7 km/s, 4.2 ps, 1.3%; branch 3 at q = (1/17, 0, 1/5), ×8, 25 cm⁻¹, 3.5 km/s, 1.0 ps, 1.3%; branch 2 at q = (1/17, 1/17, 1/5), ×8, 17 cm⁻¹, 2.0 km/s, 2.7 ps, 1.0%. The modes nearest Γ also stand for the longer waves that the mesh misses, so their shares, and those of the lowest frequencies, depend on the mesh. The four-phonon rates are sampled at random, so the lifetime and share of a mode that is scattered mostly that way can be far off.", "It would be 45% higher without four-phonon scattering, the same with one isotope of each element, and 1% lower by relaxation times, which treat every collision as resisting the flow. Tunnelling between modes gives 55% of it, or 0.19 W/(m K), which is left out of the shares of the heat above. Our own correction for the longest sound waves, which phono3py's mesh samples poorly, gives 3% of the conductivity. In grains of 100 nm, whose walls scatter every phonon, it is 0.35 W/(m K), or 100% as much. That includes 0.19 W/(m K) of tunnelling, which was calculated again with the walls' scattering added to the modes' widths. Of the heat in those grains, tunnelling aside, half is carried below 62 cm⁻¹ and nine tenths below 151, and the lowest three branches carry 42%. With tunnelling, the conductivity within such a grain is 0.40 W/(m K) along a, 0.40 along b and 0.25 along c. Tunnelling isn't calculated again for the mean values without four-phonon scattering and with one isotope of each element, but is held at 0.19 W/(m K).", "By the fitted force constants, the lowest optical mode at Γ is 41 cm⁻¹, moving the atoms mostly perpendicular to c, with 47% of its kinetic energy on Ag and 45% on Ba; and the lowest mode of the waves that double the cell, at q = (1/2, 1/2, 0), is 9 cm⁻¹, moving the atoms mostly perpendicular to c, with 100% of its kinetic energy on Ag. Under 40 cm⁻¹ the fit can be off by tens of cm⁻¹, and can hide a weak instability. A mode can be low because its atoms are heavy, so these shares needn't show which atom is held most loosely.", "At 600 K its phonons are strongly damped. Heat then also shifts their frequencies, which is left out, and can change the value by a third or more.", "In its harmonic spectrum, by frozen waves, a mode at Γ or on the zone's boundary is too soft, beside the calculation's noise, to be sure of its frequency or that it's real.", "The remaining notes are on the crystal's structure and ground state.", "The crystal lies 44 meV per atom above another structure of this formula, one from our own calculations in space group R-3.", "Another structure of this formula, a measured one (COD 1509711) in space group P-3m1, lies 18 meV per atom below the crystal."]}, "run_times": {"this_property": ["Drawing of randomly displaced supercells: 1 s on 4 vCPUs (AMD EPYC).", "r²SCAN single point, 102 runs: from 14 s (20 atoms, 12 k-points) to 42 s (30 atoms, 12 k-points) on 4 vCPUs (Intel Xeon), summing to 42 min.", "r²SCAN single point, 4 runs (30 atoms, 3×3×3 k-mesh): 20 to 28 s each on 16 vCPUs (Intel Xeon), summing to 1.7 min.", "r²SCAN DFPT permittivity and Born charges with their ground state (5 atoms, 243 k-points, further k-points of its own for the field's response): 38 s on 4 vCPUs (Intel Xeon).", "phono3py and FourPhonon, phonon Boltzmann transport with three-phonon scattering and randomly sampled four-phonon processes, after a fit of force constants to given forces (5 atoms, 2,890 three-phonon q-points): 2.5 min on 16 vCPUs (AMD EPYC).", "Together these used 4.0 vCPU-hours."]}}